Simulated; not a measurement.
{"step": "BHI* → BH* + I*", "face": "Mo(321)", "about": "Part of a network of reactions for the thermal atomic layer deposition of Mo on itself. The slab was cut from the crystal at rev-vdW-DF2's lattice (a = 3.149 Å), and is 8.2 Å thick, with its lowest 45% of atoms held. It has narrow (110) terraces, between close-packed steps. In rev-vdW-DF2's tests of this slab with Cl, CO and an adatom, a finer k-mesh than the energies' moved an energy of adsorption by up to 0.02 eV (0.9%), a wider cell (where the site was the same) by 0.010 eV (0.5%), and more held layers by 0.007 eV (0.4%), where the percentages are of those energies' mean size.", "method": "Plane-wave PAW DFT in our DFT code. rev-vdW-DF2 made the structures and vibrations, from starts that learned potentials proposed, and r²SCAN+rVV10, optB88-vdW and RPBE are single points on those structures. optB88-vdW is close kin to rev-vdW-DF2, so their agreement shows little, and RPBE has no dispersion, so it binds large fragments too weakly. A star marks what is adsorbed. Each fragment is alone in its cell on a clean face, where a film that grows is crowded and rough. Energies are electronic, with no zero-point energy unless they say so. The slab is Mo66, with its lowest 30 atoms held, in a cell of 1.11 nm² by 25 Å, with a dipole correction. Its k-mesh is 2×2 shifted for structures and 3×3 for energies, which are extrapolated from a Gaussian smearing of 0.2 eV. Each energy had a search for lower electronic states. rev-vdW-DF2's also tested for a magnet, and the other methods have spin only where it found one. Wavenumbers are with the slab held still, so by the reduced mass the stretch of a bond to one of its atoms is too low, by up to about half where that atom is much the lighter. Reactants and products are each at their lowest found, and apart, from runs that aren't among those timed here. Atoms count as bonded within 1.22 times the sum of their covalent radii plus 0.1 Å, and hollows of different stacking aren't told apart.", "search": "The learned potential PET-MAD began 18 scans and 40 guesses with the bonds half made, and refined the lowest, which it also tried at 24 other places. Another learned potential climbed from 32 copies of the lowest tops. DFT tried 2 of the lowest paths, and a lower one may exist. Moves between sites and conformers are taken to be faster than the step. One calculator jumped between all these structures, which is the likely cause of any warning on its trajectory's energy.", "known_errors": ["Against 15 barriers of small molecules on Ru, Rh, Ir and NiAl, derived from measurements (three are those of functionals that match molecular beams, one of them RPBE), the mean absolute error was 0.41 eV (46% of the mean size) in rev-vdW-DF2, 0.50 (55%) in r²SCAN+rVV10, 0.35 (39%) in optB88-vdW and 0.16 (18%) in RPBE. On average rev-vdW-DF2 put the 7 from the gas 0.56 eV (77%) too low, the 5 splittings on the surface 0.29 eV (31%) too low and the 3 recombinations 0.28 eV (22%) too high. In rev-vdW-DF2, 29 differences between them of over 0.2 eV (0.87 on average) were 58% off, and 86% had the right sign. So rev-vdW-DF2 missed our pass mark (0.2 eV and 25%, with differences under 50% off and 85% right in sign). RPBE met it. Trends between faces are barely tested. No measured case had a halogen, a precursor or a large ligand, or was on Mo or a silicide.", "A random 162 steps were searched again on PET-MAD alone, about three times as hard and from another seed. In rev-vdW-DF2 its top was over 0.1 eV lower (about 14% of a typical barrier) in 24, and that much higher in 11. Only 10 of the lower ones were converged saddles that lead to the products, and those were at most 0.5 eV lower.", "As a test of the program alone, VASP made r²SCAN+rVV10 single points on the same structures for 1099 steps of smaller fragments without spin. Its barriers differed from our DFT code's by a mean 0.004 eV (0.6% of their mean size), and by at most 0.03."], "outcome": "The top is a saddle that was converged on DFT's forces, with a negative curvature along its mode. DFT relaxations from its two sides gave the structures before and after it. Those could stop at 0.05 eV/Å, so either may be a shelf and no true minimum.", "top_above_the_reactants_eV": {"rev-vdW-DF2": 0.02, "r²SCAN+rVV10": 0.02, "optB88-vdW": 0.01, "RPBE": 0.01, "range": "0.01 eV, of values near zero (0.01 eV without RPBE)"}, "reaction_energy_eV": {"rev-vdW-DF2": -1.57, "r²SCAN+rVV10": -1.77, "optB88-vdW": -1.56, "RPBE": -1.67, "range": "0.21 eV, 13% of their mean size (0.21 eV without RPBE)", "signs": "agree"}, "rates": {"about": "By transition-state theory, at kT/h over the highest in free energy of the top and the two sides, with no tunnelling, diffusion or count of equivalent paths. Where two fragments meet, a constant is per site, and is to be multiplied by both coverages. The adsorbate's atoms vibrate harmonically on a rigid slab, with imaginary modes and those under 50 cm⁻¹ raised to that, which understates the entropy of what is loosely bound.", "°C": [200, 300, 400], "forward": {"rev-vdW-DF2_zero_point_change_to_the_top_eV": -0.02, "rev-vdW-DF2_prefactor_over_the_top_at_300_°C_per_s": "2.6e+12", "log10_rate_constant_per_s": {"rev-vdW-DF2": [12.4, 12.4, 12.5], "r²SCAN+rVV10": [12.4, 12.4, 12.4], "optB88-vdW": [12.5, 12.5, 12.5], "RPBE": [12.5, 12.5, 12.5], "range": [0.1, 0.1, 0.1], "range_without_RPBE": [0.1, 0.1, 0.1]}}, "backward": {"rev-vdW-DF2_zero_point_change_to_the_top_eV": 0.0, "rev-vdW-DF2_prefactor_over_the_top_at_300_°C_per_s": "2.5e+12", "log10_rate_constant_per_s": {"rev-vdW-DF2": [-4.5, -1.5, 0.5], "r²SCAN+rVV10": [-6.7, -3.3, -1.0], "optB88-vdW": [-4.3, -1.4, 0.7], "RPBE": [-5.5, -2.4, -0.2], "range": [2.4, 1.9, 1.7], "range_without_RPBE": [2.4, 1.9, 1.7]}}}, "in_rev-vdW-DF2": {"apart": {"BHI*": "B to 3 Mo; H to 1 Mo; I to 2 Mo", "BH*": "B to 4 Mo; H to 1 Mo", "I*": "I to 3 Mo"}, "along_the_path": {"before": {"eV_against_the_top_on_the_structures_mesh": -0.03, "parting_B1–I3_Å": 2.33, "bonded": "B to 3 Mo; H to 1 Mo; I to 2 Mo"}, "top": {"eV_against_the_top_on_the_structures_mesh": 0.0, "parting_B1–I3_Å": 2.55, "bonded": "B to 3 Mo; H to 1 Mo; I to 2 Mo"}, "after": {"eV_against_the_top_on_the_structures_mesh": -1.59, "parting_B1–I3_Å": 4.15, "bonded": "B to 4 Mo; H to 1 Mo; I to 3 Mo"}}, "at_the_top": {"bonds_to_the_slab_Å": {"B1–Mo(s)": [2.23, 2.24, 2.31], "H2–Mo(s)": [1.93], "I3–Mo(s)": [2.84, 2.92]}, "own_bonds_Å": {"B1–H2": 1.29, "B1–I3": 2.55}, "bader_charge_e": -0.88, "bader_charges_e": {"B1": -0.02, "H2": -0.54, "I3": -0.32}, "work_function_eV": {"clean": 4.45, "with_it": 4.41}, "d_band_centre_of_the_bonded_atoms_when_clean_eV": -0.19, "largest_move_of_a_slab_atom_Å": 0.14, "wavenumbers_cm-1": "57i 57 102 215 303 433 515 1180 1849", "structure_Å": "B1 0.00 0.00 0.71; H2 -0.95 0.53 1.43; I3 1.68 1.60 1.77; Mo(s) -0.05 0.56 -1.52; Mo(s) -2.13 -0.18 0.08; Mo(s) -0.04 -2.13 0.02; Mo(s) 2.94 1.06 -0.72; Mo(s) 0.93 2.98 -0.69"}}, "run_times": ["a search for a fragment's poses with the learned potential PET-MAD (69 atoms): 165 s on 16 vCPUs (AMD EPYC).", "a search for a step's saddles with the learned potential PET-MAD (69 atoms): 435 s on 16 vCPUs (Intel Xeon).", "rev-vdW-DF2 search for a saddle and its ends in our DFT code, with the learned potential PET-MAD choosing the steps, 2 runs (69 atoms): 682 to 1,617 s each on 16 vCPUs (Intel Xeon).", "rev-vdW-DF2 relaxation of a slab in our DFT code (66 atoms): 29 s on 16 vCPUs (AMD EPYC).", "rev-vdW-DF2 single point on a slab in our DFT code, with a search for lower electronic states, 3 runs (66 to 69 atoms): 16 to 935 s each on 16 vCPUs (AMD EPYC, Intel Xeon).", "r²SCAN+rVV10 single point on a slab in our DFT code, with a search for lower electronic states, 2 runs (66 to 69 atoms): 117 to 227 s each on 16 vCPUs (AMD EPYC, Intel Xeon).", "optB88-vdW single point on a slab in our DFT code, with a search for lower electronic states, 2 runs (66 to 69 atoms): 36 to 99 s each on 16 vCPUs (AMD EPYC, Intel Xeon).", "RPBE single point on a slab in our DFT code, with a search for lower electronic states, 2 runs (66 to 69 atoms): 34 to 107 s each on 16 vCPUs (AMD EPYC, Intel Xeon).", "searches for saddles and their ends with a learned potential, and not DFT (69 atoms): 17 s on one shared H100.", "rev-vdW-DF2 force constants of an adsorbate by finite differences in our DFT code (69 atoms): 358 s on 16 vCPUs (AMD EPYC)."]}